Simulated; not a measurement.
{"formula": "CuAgZn5", "space_group": "P4/mmm", "property": "relaxed structure and formation energy", "method": {"name": "r²SCAN", "program": "dft", "known_error": "On alloys and other crystals with few anions or none in our tests, it missed measured formation enthalpies by 0.05 eV per atom and volumes by 1.5% on average. Its competing phases and elements may have used any of our builds. Put on one zero, their energies agreed within 0.13 meV per atom in nine of ten, but about one magnetic run in fifty ended in another state."}, "notes": ["A learned potential took the relaxation's first steps, and DFT finished it. No distortion of lower symmetry was looked for, except any that an order of spins or orbitals brings, so the crystal may be unstable against one.", "The hull is built from a list of measured and predicted phases of these elements, in the same method. Most of those were relaxed by a learned potential and then loosely by DFT, which in a few left the potential's cell as it was.", "In our tests the cohesive energies of 22 transition metals missed by 0.4 eV per atom on average, and a compound carries its elements' errors in proportion.", "The states at the Fermi level are averaged over about 0.1 eV.", "A label such as Zn1 counts that element's sites, in the structure's order.", "The formation energy is relative to fcc Cu, fcc Ag and hcp Zn.", "Our list of phases has no other structure of this formula, so none was compared."], "structure": {"cell": {"a": 4.094, "c": 6.263}, "sites": [["Cu", "1a", 0, 0, 0], ["Ag", "1b", 0, 0, 0.5], ["Zn", "1d", 0.5, 0.5, 0.5], ["Zn", "4i", 0, 0.5, 0.213]], "relaxed_in": "r²SCAN", "before_relaxation": {"source": "a calculated one from the Alexandria database", "space_group": "P4/mmm", "cell": {"a": 4.119, "c": 6.511}, "sites": [["Cu", "1a", 0, 0, 0], ["Ag", "1b", 0, 0, 0.5], ["Zn", "1d", 0.5, 0.5, 0.5], ["Zn", "4i", 0, 0.5, 0.212]]}}, "values": {"formation_energy_eV_per_atom": 0.001, "energy_above_hull_meV_per_atom": 74, "cohesive_energy_eV_per_atom": 2.02, "band_gap_eV": 0.0, "states_at_fermi_level_per_eV_per_atom": 0.27, "unenhanced_sommerfeld_coefficient_mJ_per_K2_per_mol_of_atoms": 0.64, "density_g_per_cm3": 7.88, "volume_Å3_per_atom": 15.0, "magnetic_order": "none", "dimensions_of_bonding": 3, "is_polar": false, "nearest_neighbours_Å": {"Cu–Zn": 2.44, "Zn–Zn": 2.67, "Ag–Zn": 2.72}, "neighbours": {"Cu": "8 Zn at 2.44 Å [cube]", "Ag": "12 Zn (8 at 2.72 and 4 at 2.89 Å)", "Zn1": "8 Zn at 2.72 Å and 4 Ag at 2.89 Å [cuboctahedron]", "Zn2": "2 Cu at 2.44 Å, 7 Zn (1 at 2.67, 2 at 2.72 and 4 at 2.89 Å) and 2 Ag at 2.72 Å"}, "shortest_distances_of_other_pairs_Å": {"Cu–Ag": 3.13}, "lowest_mixture_of_other_formulas": [{"formula": "Cu17Zn35", "space_group": "P1", "share_of_atoms": 0.437, "formation_energy_eV_per_atom": -0.115, "structure_is_from": "the Materials Project"}, {"formula": "AgZn2", "space_group": "Fd-3m", "share_of_atoms": 0.294, "formation_energy_eV_per_atom": -0.048, "structure_is_by_analogy": true}, {"formula": "AgZn5", "space_group": "P-62m", "share_of_atoms": 0.269, "formation_energy_eV_per_atom": -0.032, "structure_is_from": "OQMD"}], "energy_above_that_mixture_meV_per_atom": 74}, "notes_on_the_results": {"notes": ["No lower state came from starting with parallel spins."]}, "run_times": {"relaxation_and_ground_state": ["The learned potential PET-MAD, first guess at the structure, which DFT may not use (7 atoms): 17 s on 4 vCPUs (AMD EPYC).", "r²SCAN single point, 5 runs (7 atoms): from 7 s (294 k-points, light settings) to 15 s (294 k-points, spin-polarised, light settings) on 4 vCPUs (AMD EPYC), summing to 50 s.", "r²SCAN relaxation (7 atoms, 384 k-points, 7 steps): 21 s on 4 vCPUs (AMD EPYC).", "r²SCAN relaxation (7 atoms, 810 k-points, 6 steps): 10 s on 16 vCPUs (AMD EPYC).", "r²SCAN single point with band energies (7 atoms, 392 k-points, bands at 205 k-points): 24 s on 4 vCPUs (AMD EPYC).", "Together these used 10 vCPU-minutes."]}}